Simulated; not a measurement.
{"formula": "TiNiSn", "space_group": "F-43m", "property": "infrared spectrum", "method": {"name": "r²SCAN, from the harmonic vibrations at Γ and the Born charges", "program": "dft", "known_error": "In our tests of r²SCAN on 200 measured infrared and Raman lines of 41 crystals, half of the frequencies were within 1.6% and nine in ten within 7%, soft ones worst, but no intensity was compared with a measurement."}, "notes": ["By symmetry, the optical modes are 2T2, seen in both Raman and infrared spectra.", "The lines are at their harmonic, transverse frequencies. Stability away from Γ wasn't calculated. Intensities are areas, averaged over directions and for a mole of the formula as it's written. A relative one has the largest as 100. Only the main shares of the kinetic energy are given.", "The values leave out spin–orbit coupling.", "The remaining notes are on the crystal's structure and ground state.", "In an intermetallic compound, boride, carbide or silicide of a transition metal, the gap in r²SCAN can be too wide as well as too narrow."], "caution": "The crystal's structure or ground state is in some doubt; see the notes after the results.", "structure": {"cell": {"a": 5.905}, "sites": [["Ti", "4a", 0, 0, 0], ["Ni", "4c", 0.25, 0.25, 0.25], ["Sn", "4b", 0.5, 0.5, 0.5]], "relaxed_in": "r²SCAN", "starting_structure": "a calculated one from the Materials Project"}, "values": {"infrared_active_lines": 2, "strongest_line_cm-1": 252, "its_intensity_km_per_mol": 1339, "total_intensity_km_per_mol": 1368, "highest_polar_longitudinal_frequency_cm-1": 290, "lines": [{"frequency_cm-1": 224, "symmetry": "T2", "relative_intensity": 2, "raman_active": true, "kinetic_energy": "Sn 47%, Ti 30%, Ni 23%"}, {"frequency_cm-1": 252, "symmetry": "T2", "relative_intensity": 100, "raman_active": true, "kinetic_energy": "Ni 51%, Ti 49%"}]}, "measured": ["The measured highest Raman-active phonon that isn't an LO mode is 255 cm⁻¹, at 80 K, by Raman spectroscopy (quoted by Hermet et al., arXiv:1309.7195, 2013).", "A measured frequency includes anharmonicity, which a harmonic one leaves out, and a mode that the measurement doesn't see can lie higher."], "ground_state": {"method": "r²SCAN", "program": "dft", "energy_above_hull_meV_per_atom": 0, "magnetic_order": "none"}, "notes_on_the_results": {"notes": ["The Born charges, as means over directions and each element's atoms, are 2.88 for Ti, −4.07 for Ni and 1.19 for Sn. A flat surface's strongest phonon polariton, at which the permittivity is −1, lies at 289 cm⁻¹.", "The remaining notes are on the crystal's structure and ground state.", "Learned potentials relaxed some other structures of this formula and put them higher, and DFT didn't calculate them, so one may still be lower."]}, "run_times": {"this_property": ["r²SCAN DFPT Γ-point phonons, permittivity and Born charges with their ground state (3 atoms, 432 k-points, 432-point k-mesh for the density and further k-points of its own for the field's response): 15 s on 4 vCPUs (AMD EPYC)."]}}